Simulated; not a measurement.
{"series": "Mo(CH2CHCH2)* → Mo(CH2CCH2)* + H*, on the clean faces of conductors", "what_changes": "the face", "about": "These values are gathered from the members' own records, and the series may have further members that aren't given here. A pair of members is compared in the methods that have both. The methods disagree on it if two put it in opposite orders, each by more than any stated margin, and it's otherwise too close to tell if one is within that margin. Signs are counted likewise. A percentage is null where the mean size is within the margin. Agreement between methods doesn't show that they're right.", "quantities": [{"quantity": "the reaction's energy, in eV", "methods_and_checks": ["Plane-wave PAW DFT. rev-vdW-DF2 made the structures and vibrations, from starts that learned potentials proposed, and r²SCAN+rVV10, optB88-vdW and RPBE are single points on those structures. optB88-vdW is close kin to rev-vdW-DF2, so their agreement shows little, and RPBE has no dispersion, so it binds large fragments too weakly. A star marks what is adsorbed. Each fragment is alone in its cell on a clean face, where a film that grows is crowded and rough. Energies are electronic, with no zero-point energy unless they say so. Against 9 binding energies of H, O and small molecules on Ru, Rh and Ir, derived from measurements, the mean absolute error was 0.33 eV (29% of the mean size) in rev-vdW-DF2, 0.49 (43%) in r²SCAN+rVV10, 0.33 (29%) in optB88-vdW and 0.29 (25%) in RPBE. In rev-vdW-DF2, all of them were too strong. RPBE's error is mostly that of NH₃ and two alkanes, which it binds too weakly or not at all. In rev-vdW-DF2, 7 differences between them of over 0.2 eV (0.61 on average) were 25% off, and 100% had the right sign. So rev-vdW-DF2 missed our pass mark (0.2 eV and 25%, with differences under 50% off and 85% right in sign). Trends between faces are barely tested. No measured case had a halogen, a precursor or a large ligand, or was on Mo or a compound. In all 26 whole reactions that were checked against tabulated enthalpies (of metal halides, carbonyls and RuO₄), all four methods put the way from the gaseous precursor to the film too far uphill, by a mean 1.6 to 1.9 eV a molecule (47% to 57% of the mean size). Their spread doesn't show this error, and how it's shared among the steps is unknown."], "members": [{"member": "Mo(111)", "rev-vdW-DF2": -0.04, "r²SCAN+rVV10": -0.12, "optB88-vdW": 0.02, "RPBE": 0.15}, {"member": "Mo(321)", "rev-vdW-DF2": -0.15, "r²SCAN+rVV10": -0.19, "optB88-vdW": -0.12, "RPBE": 0.0}], "agreement": {"margin": 0.05, "all methods but RPBE": {"on_each_member's_sign": {"agree": 1, "disagree": 0, "too_close_to_tell": 1}, "on_each_pair's_order": {"agree": 1, "disagree": 0}}, "all methods": {"on_each_member's_sign": {"agree": 0, "disagree": 1, "too_close_to_tell": 1}, "on_each_pair's_order": {"agree": 1, "disagree": 0}}, "r²SCAN+rVV10 against rev-vdW-DF2": {"on_each_member's_sign": {"agree": 1, "disagree": 0, "too_close_to_tell": 1}, "on_each_pair's_order": {"agree": 1, "disagree": 0}, "mean_difference": -0.06, "mean_absolute_difference_as_percent_of_the_mean_size": 63.2, "mean_absolute_difference_in_changes_between_members_as_percent_of_their_mean_size": 36.4}, "optB88-vdW against rev-vdW-DF2": {"on_each_member's_sign": {"agree": 1, "disagree": 0, "too_close_to_tell": 1}, "on_each_pair's_order": {"agree": 1, "disagree": 0}, "mean_difference": 0.045, "mean_absolute_difference_as_percent_of_the_mean_size": 47.4, "mean_absolute_difference_in_changes_between_members_as_percent_of_their_mean_size": 27.3}, "RPBE against rev-vdW-DF2": {"on_each_member's_sign": {"agree": 0, "disagree": 0, "too_close_to_tell": 2}, "on_each_pair's_order": {"agree": 1, "disagree": 0}, "mean_difference": 0.17, "mean_absolute_difference_as_percent_of_the_mean_size": 178.9, "mean_absolute_difference_in_changes_between_members_as_percent_of_their_mean_size": 36.4}}}, {"quantity": "the barrier, as the rise from the reactants to the highest of them, the top and the products, in eV", "methods_and_checks": ["Plane-wave PAW DFT. rev-vdW-DF2 made the structures and vibrations, from starts that learned potentials proposed, and r²SCAN+rVV10, optB88-vdW and RPBE are single points on those structures. optB88-vdW is close kin to rev-vdW-DF2, so their agreement shows little, and RPBE has no dispersion, so it binds large fragments too weakly. A star marks what is adsorbed. Each fragment is alone in its cell on a clean face, where a film that grows is crowded and rough. Energies are electronic, with no zero-point energy unless they say so. Against 15 barriers of small molecules on Ru, Rh, Ir and NiAl, derived from measurements (three are those of functionals that match molecular beams, one of them RPBE), the mean absolute error was 0.41 eV (46% of the mean size) in rev-vdW-DF2, 0.50 (55%) in r²SCAN+rVV10, 0.35 (39%) in optB88-vdW and 0.16 (18%) in RPBE. On average rev-vdW-DF2 put the 7 from the gas 0.56 eV (77%) too low, the 5 splittings on the surface 0.29 eV (31%) too low and the 3 recombinations 0.28 eV (22%) too high. In rev-vdW-DF2, 29 differences between them of over 0.2 eV (0.87 on average) were 58% off, and 86% had the right sign. So rev-vdW-DF2 missed our pass mark (0.2 eV and 25%, with differences under 50% off and 85% right in sign). RPBE met it. Trends between faces are barely tested. No measured case had a halogen, a precursor or a large ligand, or was on Mo or a silicide. In all 26 whole reactions that were checked against tabulated enthalpies (of metal halides, carbonyls and RuO₄), all four methods put the way from the gaseous precursor to the film too far uphill, by a mean 1.6 to 1.9 eV a molecule (47% to 57% of the mean size). Their spread doesn't show this error, and how it's shared among the steps is unknown."], "members": [{"member": "Mo(111)", "rev-vdW-DF2": 0.77, "r²SCAN+rVV10": 0.8, "optB88-vdW": 0.85, "RPBE": 1.0}, {"member": "Mo(321)", "rev-vdW-DF2": 0.75, "r²SCAN+rVV10": 0.82, "optB88-vdW": 0.87, "RPBE": 1.01}], "agreement": {"margin": 0.05, "all methods but RPBE": {"on_each_member's_sign": {"agree": 2, "disagree": 0}, "on_each_pair's_order": {"agree": 0, "disagree": 0, "too_close_to_tell": 1}}, "all methods": {"on_each_member's_sign": {"agree": 2, "disagree": 0}, "on_each_pair's_order": {"agree": 0, "disagree": 0, "too_close_to_tell": 1}}, "r²SCAN+rVV10 against rev-vdW-DF2": {"on_each_member's_sign": {"agree": 2, "disagree": 0}, "on_each_pair's_order": {"agree": 0, "disagree": 0, "too_close_to_tell": 1}, "mean_difference": 0.05, "mean_absolute_difference_as_percent_of_the_mean_size": 6.6, "mean_absolute_difference_in_changes_between_members_as_percent_of_their_mean_size": null}, "optB88-vdW against rev-vdW-DF2": {"on_each_member's_sign": {"agree": 2, "disagree": 0}, "on_each_pair's_order": {"agree": 0, "disagree": 0, "too_close_to_tell": 1}, "mean_difference": 0.1, "mean_absolute_difference_as_percent_of_the_mean_size": 13.2, "mean_absolute_difference_in_changes_between_members_as_percent_of_their_mean_size": null}, "RPBE against rev-vdW-DF2": {"on_each_member's_sign": {"agree": 2, "disagree": 0}, "on_each_pair's_order": {"agree": 0, "disagree": 0, "too_close_to_tell": 1}, "mean_difference": 0.245, "mean_absolute_difference_as_percent_of_the_mean_size": 32.2, "mean_absolute_difference_in_changes_between_members_as_percent_of_their_mean_size": null}}}]}